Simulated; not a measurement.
{"formula": "NbVGe4", "space_group": "C2/m", "property": "electric field gradients and quadrupole couplings", "method": {"name": "r²SCAN", "program": "dft", "known_error": "In our tests on 74 crystals, 83 quadrupole couplings of various elements lay typically 10% from the measured ones, and within 25% four times in five, though small ones can be far off."}, "notes": ["The gradients are for atoms at rest. Vzz is the tensor's principal value of largest size. A coupling is the size of eQVzz/h, for the isotope's tabulated quadrupole moment Q (Stone, IAEA, INDC(NDS)-0833, 2021). A site's number counts its element's sites in the structure's order."], "caution": "Some of these results are doubtful; see the notes after them.", "values": {"sites": {"Nb": {"Vzz_1e21_V_per_m2": -1.88, "asymmetry": 0.5, "Vzz_axis": "along b", "isotope": "93Nb", "quadrupole_coupling_size_MHz": 14.6, "highest_NQR_line_MHz": 2.38}, "V": {"Vzz_1e21_V_per_m2": -1.38, "asymmetry": 0.96, "isotope": "51V", "quadrupole_coupling_size_MHz": 1.74, "highest_NQR_line_MHz": 0.336}, "Ge1": {"Vzz_1e21_V_per_m2": 1.39, "asymmetry": 0.98, "isotope": "73Ge", "quadrupole_coupling_size_MHz": 6.57, "highest_NQR_line_MHz": 1.01}, "Ge2": {"Vzz_1e21_V_per_m2": 2.43, "asymmetry": 0.41, "isotope": "73Ge", "quadrupole_coupling_size_MHz": 11.5, "highest_NQR_line_MHz": 1.89}}}, "structure": {"cell": {"a": 8.993, "b": 3.328, "c": 6.649, "beta": 111.65}, "sites": [["Nb", "2a", 0, 0, 0], ["V", "2c", 0, 0, 0.5], ["Ge", "4i", 0.3379, 0, 0.1783], ["Ge", "4i", 0.3387, 0, 0.6607]], "relaxed_in": "r²SCAN", "starting_structure": "a calculated one from the Alexandria database"}, "ground_state": {"method": "r²SCAN", "program": "dft", "energy_above_hull_meV_per_atom": 127, "magnetic_order": "none"}, "notes_on_the_results": {"notes": ["By Löwdin's projections, Nb's d orbitals hold 4.48 electrons, and dxy + dx²−y² − (dxz + dyz)/2 − dz² is −0.02, with z along the axis of Vzz. These counts move charge from anions to cations, so they compare only between sites with like neighbours, and to about 0.03 electron. A positive imbalance makes Vzz more positive, but uneven p orbitals, which aren't counted, often outweigh it.", "At V, Ge1 and Ge2, a coarser mesh of k-points may change the gradient by up to a quarter, or by 0.04 × 10²¹ V/m² where it is small.", "Where the asymmetry is near 1, Vzz's sign and axis say little."]}, "run_times": {"this_property": ["r²SCAN single point with electric field gradients, 2 runs (6 atoms): 17 s (2,304 k-points) and 29 s (4,500 k-points) on 16 vCPUs (AMD EPYC).", "r²SCAN single point (6 atoms, 972 k-points): 19 s on 4 vCPUs (AMD EPYC).", "Together these used 14 vCPU-minutes."]}}